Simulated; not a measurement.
{"film": "amorphous In₂O₃", "defect": "two H in an oxygen vacancy", "method": "Plane-wave PAW DFT in VASP 6.6.1, with the potentials In_d, Ga_d_GW, Zn, O and H, at 450 eV, in a periodic amorphous cell of about 72 metal atoms, made self-consistent at the one k-point (¼, ¼, ¼). Each run begins with a rough one in PBEsol, which in a charged cell gives a BRMIX warning, as it starts from neutral atoms. Every run is a single point at a structure that r²SCAN relaxed in our DFT code, in a cell that a learned potential had quenched. A defect's structure is a minimum from a search about one site. It needn't be the lowest there, nor its charge the stable one. The cell has one defect for about 100 O, and a uniform background cancels any charge. Its O are matched to the perfect film's by the least movement, which also names any vacant site, and a distance from the defect is from the nearest of that site and its H. r²SCAN and LAK are meta-GGAs, and HSE06 is a screened hybrid. A quadrupole coupling, as NMR sees it, is C_Q = eQV_zz/h, where V_zz is the largest principal value in size of the electric field gradient at the nucleus, with the atoms at rest and no spin. η is that tensor's asymmetry, from 0 to 1, and near 1 the sign of C_Q means little. Q is 2.85783 for ²H, −25.58 for ¹⁷O, 772 for ¹¹⁵In, 107 for ⁷¹Ga and 122 for ⁶⁷Zn, in mb (Pyykkö, Mol. Phys. 116, 1328, 2018), the last good to 8%. The cores are frozen, so their polarisation is left out. The atoms described are any H, any hydroxyl's O, the nearest metal to any H on metal and, where electrons are trapped, the nearby metal or pair of metals whose spheres gain most s electrons in r²SCAN. Beside an H, those must also match the metals that hold the electrons in our DFT code. If that leaves no O or no metal, the most changed one is added, which is that within 4 Å whose 1s level the defect moves most, up or down. In, Ga and Zn count as bonded to O within 2.65, 2.35 and 2.5 Å, and to H within 2.45, 2.2 and 2.25, and H to O within 1.3.", "film's_making": "The film is modelled by 7 cubic, periodic and stoichiometric cells of 180 atoms, with no surface and no hydrogen of their own. A learned potential cooled each from a melt, at 30 K/ps from 1,900 to 700 K, at no pressure. Most compositions were cooled more slowly, but those like this one then tend to crystallise. 5 more of this film's cells were dropped for beginning to crystallise. r²SCAN relaxed the cells to zero pressure, though a cube keeps a shear stress of about 1 GPa, and aged them: it put a vacancy (neutral, and +2) or a proton at each O, or a hydride beside each metal atom, relaxed, undid that and relaxed again, and kept any form that was over 0.04 eV lower with no O–O or metal–metal bond. A wider search can still find lower ones. A sputtered or ALD film isn't made so, and its structure may differ.", "known_errors": "Against PySCF's r²SCAN with all electrons in 11 small molecules, the gradients at In, Ga and Zn were on average 10 to 12% too small with the usual potentials, and 2 to 4% with semicore ones, which free the next s and p shells. With either they were about 4% too small at O, and 3% too large at H. In four cells of amorphous InGaZnO₄, semicore potentials raised In's by 10%, Ga's by 9% and Zn's by 4%. No value here is corrected for that. In five defects' cells with the usual potentials, a cutoff of 600 eV or four k-points moved an element's in r²SCAN by under 1% on average. No larger cell was tried, and no second code has repeated a film.", "lab_check": "Against seven measured couplings of Zn, Ga and O in crystalline oxides and hydroxides, r²SCAN's median miss was 20%, which misses our bar of 15%, LAK's 20% and HSE06's 18%. r²SCAN's were 20 to 26% too small at three Ga, 43% at the one Zn, and up to 17% too large at three O. With semicore potentials, which we tried afterwards, its median miss was 18%. We found none at In or H, or in a film.", "series": "Quadrupole couplings: pairs of H in oxygen vacancies in amorphous In₂O₃", "cell": {"name": "cell 4, site 148", "atoms_with_no_defect": "In72 O108", "side_Å": 13.44, "film's_density_g/cm³": 6.77}, "charge": "0", "hydrogen_is": "two H on metals", "metals_about_the_vacant_site_in_the_perfect_film": "In4", "atoms_within_4_Å_of_the_defect_or_described_below,_by_their_numbers_in_this_cell,_xyz_in_Å": "the vacant site: -0.30 -0.04 -0.19; H 179: 0.00 0.00 0.00; H 180: -1.52 -1.27 -3.36; In 55: -1.11 0.36 -4.12; In 36: 1.06 -1.22 -1.00; In 50: -2.31 -1.03 -1.57; In 23: -0.70 1.09 1.61; In 61: -1.50 -3.45 -3.40; In 5: 0.03 1.79 -1.53; O 79: -0.66 -2.66 -1.64; O 73: -3.37 -2.59 -2.60; O 151: -3.09 0.06 -4.90; O 141: 0.12 -1.20 -5.35; O 164: -1.93 0.97 -1.96; O 146: 0.69 0.10 -2.72; O 163: -2.39 -3.04 -5.25; O 108: -0.76 2.68 0.19; O 86: -2.70 0.72 1.08; In 20: -4.04 -1.81 -4.63; O 175: 0.99 -2.84 0.37; O 142: -2.49 -2.11 0.25; O 150: -0.31 -0.34 3.03; O 96: 1.93 2.34 -0.90; O 87: 3.10 -0.51 -0.77; O 113: 1.11 2.07 2.24; O 155: 2.51 -0.66 1.97; In 40: 1.86 -1.12 -4.20; In 17: -0.95 -2.66 -6.67; In 16: -3.45 1.90 -0.68; O 126: 0.22 -4.51 -4.00; O 105: -0.93 1.46 -5.92; In 13: -0.93 -3.75 0.24; O 95: 2.00 -2.43 -2.54; O 172: -4.36 -0.21 -1.00; In 65: 1.74 0.46 3.54; In 38: 2.15 -2.67 2.02", "nuclei": [{"nucleus": "²H of atom 179", "is": "an H on metal", "neighbours_(and_how_many_O_each_metal_has)": "In at 1.90 Å (5 O), In at 2.07 Å (5 O), In at 2.35 Å (5 O); nearest O at 2.79 and 2.80 Å", "C_Q_MHz": {"r²SCAN": 0.051, "LAK": 0.053, "HSE06": 0.052}, "η": {"r²SCAN": 0.25, "LAK": 0.25, "HSE06": 0.24}}, {"nucleus": "²H of atom 180", "is": "an H on metal", "neighbours_(and_how_many_O_each_metal_has)": "In at 1.84 Å (6 O), In at 1.97 Å (5 O), In at 2.18 Å (5 O); nearest O at 2.38 and 2.40 Å", "C_Q_MHz": {"r²SCAN": 0.047, "LAK": 0.049, "HSE06": 0.048}, "η": {"r²SCAN": 0.83, "LAK": 0.84, "HSE06": 0.86}}, {"nucleus": "¹⁷O of atom 108", "is": "the most changed O within 4 Å", "neighbours_(and_how_many_O_each_metal_has)": "In at 2.09 Å (5 O), In at 2.13 Å (6 O), In at 2.13 Å (5 O), In at 2.58 Å (6 O)", "from_the_defect_Å": 2.78, "in_the_perfect_film": "In at 2.10 Å (6 O), In at 2.11 Å (6 O), In at 2.17 Å (6 O), In at 2.61 Å (6 O)", "moved_from_there_Å": 0.08, "in_the_perfect_film_in_r²SCAN": {"C_Q_MHz": -3.52, "η": 0.63}, "C_Q_MHz": {"r²SCAN": 3.5, "LAK": 3.31, "HSE06": 3.64}, "η": {"r²SCAN": 0.94, "LAK": 0.91, "HSE06": 0.95}}, {"nucleus": "¹¹⁵In of atom 36", "is": "the nearest metal to an H on metal", "neighbours": "O at 2.12, 2.16, 2.17, 2.20 and 2.33 Å; H at 1.90 Å; nearest metal In at 3.21 Å", "from_the_defect_Å": 1.9, "in_the_perfect_film": "O at 2.05, 2.13, 2.13, 2.16, 2.29 and 2.31 Å; nearest metal In at 3.17 Å", "moved_from_there_Å": 0.09, "in_the_perfect_film_in_r²SCAN": {"C_Q_MHz": -173, "η": 0.87}, "C_Q_MHz": {"r²SCAN": 141, "LAK": 137, "HSE06": 146}, "η": {"r²SCAN": 0.02, "LAK": 0.03, "HSE06": 0.08}}, {"nucleus": "¹¹⁵In of atom 55", "is": "the nearest metal to an H on metal", "neighbours": "O at 2.12, 2.15, 2.30, 2.33, 2.39 and 2.54 Å; H at 1.84 Å; nearest metal In at 3.14 Å", "from_the_defect_Å": 1.84, "in_the_perfect_film": "O at 2.11, 2.15, 2.22, 2.23, 2.24 and 2.52 Å; nearest metal In at 3.13 Å", "moved_from_there_Å": 0.02, "in_the_perfect_film_in_r²SCAN": {"C_Q_MHz": -185, "η": 0.57}, "C_Q_MHz": {"r²SCAN": 228, "LAK": 228, "HSE06": 240}, "η": {"r²SCAN": 0.84, "LAK": 0.86, "HSE06": 0.82}}], "other_atoms_within_4_Å": {"columns": "the atom (and its neighbours), its distance from the defect in Å, C_Q in MHz in the perfect film in r²SCAN, the same here in r²SCAN, LAK and HSE06, and η here in r²SCAN", "rows": ["In 50 (5 O and 1 H, was 6 O) 1.97 -296 -244 -241 -257 0.91", "In 23 (5 O and 1 H, was 6 O) 2.07 226 349 348 369 0.44", "In 61 (5 O and 1 H, was 6 O) 2.18 168 199 199 210 0.48", "In 5 (5 O and 1 H, was 6 O) 2.29 120 265 264 279 0.37", "O 79 (In4) 2.38 2.32 -2.98 -2.88 -3.06 0.44", "O 73 (In4) 2.40 -2.79 -2.57 -2.44 -2.72 0.63", "O 151 (In3) 2.57 4.89 4.43 4.04 4.74 0.61", "O 141 (In4) 2.58 2.20 -1.20 -1.09 -1.32 0.49", "O 164 (In4) 2.61 3.41 2.10 1.90 2.26 0.71", "O 146 (In4) 2.68 2.93 3.20 2.97 3.45 0.24", "O 163 (In4) 2.73 -2.54 3.12 2.97 3.25 0.61", "O 86 (In4) 2.82 2.05 1.98 1.87 2.04 0.75", "In 20 (6 O) 2.87 149 155 154 162 0.70", "O 175 (In3) 3.03 3.66 3.98 3.58 4.25 0.21", "O 142 (In4) 3.05 -2.35 -2.10 -2.07 -2.16 0.30", "O 150 (In3) 3.07 5.57 5.54 5.08 5.85 0.52", "O 96 (In3) 3.16 4.82 4.95 4.53 5.28 0.09", "O 87 (In4) 3.23 -2.87 -2.78 -2.63 -2.89 0.82", "O 113 (In4) 3.25 -1.98 -1.97 -1.83 -2.06 0.90", "O 155 (In3) 3.26 4.45 4.68 4.32 4.92 0.54", "In 40 (6 O) 3.49 118 -181 -179 -190 0.64", "In 17 (5 O) 3.63 -194 -140 -139 -146 0.36", "In 16 (6 O) 3.73 -142 -111 -109 -117 0.79", "O 126 (In4) 3.73 -2.83 -2.96 -2.73 -3.15 0.50", "O 105 (In4) 3.79 -1.71 -2.16 -2.02 -2.28 0.64", "In 13 (6 O) 3.79 155 183 180 192 0.76", "O 95 (In4) 3.79 1.57 1.54 1.44 -1.66 0.99", "O 172 (In4) 3.84 -2.74 -2.40 -2.21 -2.57 0.45", "In 65 (6 O) 3.97 -107 -116 -115 -123 0.68", "In 38 (4 O) 3.98 101 90 89 95 0.94"]}, "run_times": ["r²SCAN ground state, with core levels and field gradients, in VASP, 2 runs (180 to 181 atoms): 545 to 721 s each on 16 vCPUs (AMD EPYC, Intel Xeon).", "LAK ground state, with core levels and field gradients, in VASP (181 atoms): 1,112 s on 16 vCPUs (Intel Xeon).", "HSE06 ground state, with core levels and field gradients, in VASP (181 atoms): 2,557 s on 16 vCPUs (Intel Xeon)."]}